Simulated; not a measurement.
{"formula": "KH", "space_group": "Fm-3m", "property": "point defect", "of": {"defect": "Nd on K's site"}, "method": {"name": "HSE06 supercell at one k-point, with the atoms held where r²SCAN left them after a search in PBEsol, and corrected for its size, with the 4f electrons of Nd held in the core, as many as Nd³⁺ has", "program": "VASP 6.6.1, with our DFT code for the band gap and the permittivities, and pydefect 0.10.1 for the correction", "known_error": "This sort of defect wasn't checked systematically, but donors' levels deeper than 0.1 eV were 0.3 eV from measured ones on average, and anion vacancies' 0.5 eV; any level at which the 4f shell of Nd gains or loses an electron is missing, and so is any charge that needs one."}, "notes": ["The 4f electrons of Nd are held in the core, so any band edge, level or trapping that they would bring is left out.", "Each charge's spin was chosen at a k-point that splits degenerate levels, and in PBEsol unless another came close there, so a higher one may be the true one. Only the nearest neighbours are listed, so longer bonds may be left out.", "The remaining notes are on the crystal's structure and ground state.", "The gap in r²SCAN is typically 20 to 30% too narrow, by our tests."], "caution": "Some of these results are doubtful; see the notes after them.", "structure": {"cell": {"a": 5.658}, "sites": [["K", "4a", 0, 0, 0], ["H", "4b", 0.5, 0.5, 0.5]], "relaxed_in": "r²SCAN", "starting_structure": "a measured one from the Crystallography Open Database"}, "values": {"host_band_gap_eV": 4.5, "stable_charges": [2, 1, 0, -1], "transition_levels": [{"charges": "+2/+1", "above_valence_band_eV": 2.46, "below_conduction_band_eV": 2.04}, {"charges": "+1/0", "above_valence_band_eV": 3.52, "below_conduction_band_eV": 0.98}, {"charges": "0/-1", "above_valence_band_eV": 4.4, "below_conduction_band_eV": 0.1}]}, "ground_state": {"method": "r²SCAN", "program": "our DFT code", "energy_above_hull_meV_per_atom": 0, "magnetic_order": "none"}, "repeats": [{"of": "the study of a defect in HSE06", "report": ["Our DFT code repeated one HSE06 run for each charge that counts, on the structure that was picked from VASP's runs, with other PAW files. Counting from the valence-band top, it has (+2/+1) at 2.55 eV (2.46 eV); (+1/0) at 3.59 eV (3.52 eV); (0/−1) at 4.45 eV (4.40 eV). VASP's values are in brackets. The gap, the step from the supercell's k-point to the true valence-band top and the permittivity weren't repeated. Our DFT code's orbitals weren't examined, so VASP's runs decide which states count. The f projector that our DFT code uses for Nd was set by agreement with VASP, so this repeat isn't wholly independent."], "run_times": {"this_calculation": ["Our DFT code, HSE06 single point, 4 runs (54 atoms, 1 k-point): from 44 s (charged cell) to 3.4 min (spin-polarised) on 16 vCPUs (AMD EPYC), summing to 8.9 min.", "Our DFT code, HSE06 single point (54 atoms, 1 k-point): 29 s on 16 vCPUs (AMD EPYC).", "pydefect, finite-size charge corrections, 3 runs: 2 s each on 4 vCPUs (Intel Xeon), summing to 6 s.", "Our DFT code, r²SCAN single point with band energies (2 atoms, 7×7×7 k-mesh, bands at 26 k-points): 3 s on 4 vCPUs (Intel Xeon).", "Together these used 2.5 vCPU-hours."]}}], "notes_on_the_results": {"notes": ["Charges from +2 to −4 were calculated, in a supercell of 54 atoms whose images lie 12.0 Å apart. There, at one mean-value k-point, away from Γ, VASP relaxed 25 defect structures with PBEsol, and then, with r²SCAN, the best at each charge that the defect held. A relaxation stops, often at its first step in the second functional, once it is predicted to gain under 4 meV more in the first or 8 meV in the second, and that gain is counted. One that runs out of steps may have up to 50 meV left. The size correction (after Kumagai and Oba) uses a static permittivity of 7.1.", "VASP then ran HSE06 on four of the defect's structures and on the perfect cell, with the atoms held. Those are the states that were stable in r²SCAN or might become so, and the hybrid hasn't tested any other charge. The valence-band top is the perfect cell's highest level, moved by r²SCAN's step from its k-point to the true top, and the gap of 4.5 eV is HSE06's by our DFT code.", "As the Fermi level rises through the gap, the defect's charge goes from +2 to +1, then 0, then −1. (+2/+1) lies 2.46 eV above the valence-band top and 2.04 eV below the conduction-band bottom. (+1/0) lies 3.52 eV above the valence-band top and 0.98 eV below the conduction-band bottom. (0/−1) lies 4.40 eV above the valence-band top and 0.10 eV below the conduction-band bottom.", "Counting from the valence-band top, the study from r²SCAN's energies, in the same gap, has (+2/+1) at 2.42 eV; (+1/0) at 3.49 eV; (0/−1) at 4.38 eV.", "At a charge of +2, it has 6 H at 2.33 Å, where K had 6 H at 2.83 Å. At a charge of +1, with one unpaired electron and 72% of the atoms' spin on one Nd, it has 6 H at 2.42 Å, where K had 6 H at 2.83 Å. At a charge of 0, with two unpaired electrons and 62% of the atoms' spin on one Nd, it has 6 H at 2.50 Å, where K had 6 H at 2.83 Å. At a charge of −1, with three unpaired electrons and 52% of the atoms' spin on one Nd, it has 6 H at 2.55 Å, where K had 6 H at 2.83 Å.", "The level (0/−1) lies so near the conduction-band bottom that the charge −1 may not be stable. HSE06 often makes so wide a gap too narrow, by a few tenths of an eV or, in the widest, by over 2 eV, so levels may lie further from one edge or both than is given, and one just inside the true gap may be missed.", "The remaining notes are on the crystal's structure and ground state.", "Learned potentials relaxed some other structures of this formula and put them higher, and DFT didn't calculate them, so one may still be lower."]}, "run_times": {"this_property": ["Our DFT code, r²SCAN single point, 2 runs (2 atoms): 2 s (9×9×9 k-mesh) and 4 s (6×6×6 k-mesh) on 4 vCPUs.", "Our DFT code, HSE06 single point with band energies (2 atoms, 5×5×5 k-mesh, bands at 1 k-point): 2 s on 16 vCPUs (Intel Xeon).", "Our DFT code, r²SCAN single point with band energies (2 atoms, 7×7×7 k-mesh, bands at 4 k-points): 6 s on 4 vCPUs (Intel Xeon).", "Our DFT code, r²SCAN DFPT Γ-point phonons, permittivity and Born charges with their ground state (2 atoms, 6×6×6 k-mesh, further k-points of its own for the field's response): 10 s on 4 vCPUs (Intel Xeon).", "pydefect, finite-size charge corrections, 28 runs: 2 to 4 s each on 4 vCPUs, summing to 76 s.", "Its runs, timed or not, include those on the perfect crystal, and the semilocal search for the defect's structures."]}}